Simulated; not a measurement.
{"formula": "In5Ga2", "space_group": "P-1", "property": "optical response and colour of a metal", "method": {"name": "r²SCAN", "program": "dft", "known_error": "In our tests on 21 metals, its reflectance near 633 nm missed the measured one by 4 percentage points in the median, but by 19 to 28 in copper, TiN and AuAl₂, and in an earlier test by 38 in VN."}, "notes": ["The spectrum is that of independent particles, without local fields or spin–orbit coupling. The free electrons' damping isn't calculated, but taken as 0.1 eV. The transitions between bands are smeared by 0.1 eV, and their lifetimes, which would smooth peaks and dips, are left out.", "A reflectance is a flat surface's at normal incidence, and the colour is that of its mirror reflection in daylight. They and ε are means over polarisations. The film is free-standing and has that mean ε, and the sunlight is AM1.5G. The sphere is far smaller than the wavelength, and a value for a range is a mean over photon energy.", "The lowest plasmon is taken as the first energy at which ε₁ rises through zero with an ε₂ under 2, or under 5 if that zero is sharp. The strongest peak of energy loss can lie far higher. Over 8 eV ε₁ often grazes zero, so the plasmon can be many eV wide, and another zero could have counted. Its energy hasn't been tested against measurement."], "caution": "The crystal's structure or ground state is in some doubt; see the notes after the results.", "structure": {"cell": {"a": 4.151, "b": 5.458, "c": 8.71, "alpha": 94.45, "beta": 103.52, "gamma": 111.6}, "sites": [["In", "1a", 0, 0, 0], ["In", "2i", 0.2814, 0.1762, 0.3765], ["In", "2i", 0.3867, 0.6318, 0.1405], ["Ga", "2i", 0.0113, 0.3912, 0.6277]], "relaxed_in": "r²SCAN", "starting_structure": "a calculated one from the Alexandria database"}, "values": {"unscreened_plasma_energy_of_free_electrons_eV": 7.23, "least_unscreened_plasma_energy_over_polarisations_eV": 6.5, "polarisation_of_plasmon_and_onset": "in the direction in which the crystal conducts best", "lowest_plasmon_eV": 11.55, "interband_onset_eV": null, "reflectance_percent": {"450 nm": 84, "550 nm": 85, "633 nm": 85, "650 nm": 85}, "permittivity_at_633_nm": {"ε1": -36, "ε2": 22}, "interband_ε2": {"0.5 eV": 168, "0.75 eV": 99, "1 eV": 75, "1.25 eV": 58, "1.5 eV": 40, "2 eV": 20, "3 eV": 7.3, "5 eV": 1.7}, "plasmonic_quality_−ε1/ε2_at_633_nm": 1.7, "colour_CIELAB": {"L*": 94, "a*": 0, "b*": 1, "C*": 1}, "sunlight_absorbed_by_an_opaque_piece_percent": 15, "daylight_through_a_10_nm_film_percent": 14, "width_of_hyperbolic_range_eV": 0.0, "absorption_of_a_small_sphere_in_water_um2_per_um3": {"400 to 700 nm": 5.7, "700 to 1350 nm": 1.5}, "mean_interband_ε2_from_800_to_2500_nm": 81}, "ground_state": {"method": "r²SCAN", "program": "dft", "energy_above_hull_meV_per_atom": 60, "magnetic_order": "none"}, "notes_on_the_results": {"notes": ["The free electrons' plasma energy is 7.23 eV (7.8 at 37° from b, 7.3 at 3° from a and 6.5 at 41° from c). The plasmon is given for light polarised in the direction in which the crystal conducts best. With the transitions between bands, the lowest plasmon lies at 11.55 eV, where that polarisation's ε₁ rises through zero and ε₂, with the free electrons' part, is 0.08.", "For light polarised in the direction in which the crystal conducts best, the ε₂ of the transitions between bands is already over 1 at 0.3 eV, the lowest energy that is looked at, so no onset is given. A clear window, in which it stays under 1 just above the plasmon, is looked for only where the plasmon lies under 5 eV.", "At 633 nm, by axis, ε is −44 + 15i at 42° from c, −33 + 22i along a and −31 + 28i at 51° from c. Depending on the polarisation, the reflectance runs from 80 to 91%, a contrast of 11 points.", "The absorption of a small sphere of it in water has no strong, clear peak between 0.5 and 5 eV, but rises to 90 μm² per μm³ by 5 eV. The sphere's plasmon needs ε₁ near −3.5 and a small ε₂.", "The remaining notes are on the crystal's structure and ground state.", "The crystal's relaxation moved far from the starting structure."]}, "run_times": {"this_property": ["r²SCAN single point with independent-particle optics (7 atoms, 384 k-points, 192-point k-mesh for the optics, 97 bands, k·p interpolation between the k-points): 43 s on 16 vCPUs (AMD EPYC)."]}}